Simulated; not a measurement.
{"formula": "La5RuPb3", "space_group": "P6_3/mcm", "property": "orbital make-up of the electronic states", "method": {"name": "r²SCAN, with Löwdin's projections of the states", "program": "our DFT code", "known_error": "In our tests on 61 crystals, our DFT code and VASP agreed within 0.05 eV on a centre and 1 point on a share nine times in ten, but another choice of orbitals often changes a share by 10 to 60% of itself, and typically moves a centre by 0.1 eV, or by 0.3 for an early metal's d and 0.7 for a metal's p."}, "notes": ["Our DFT code projects the states on free atoms' orbitals, made orthogonal by Löwdin's method, and our own script averages over energy, so counts and shares are approximate.", "A shell's centre is the mean energy of the middle 80% of its filled states, over all its element's atoms, and its marks are the means around their 10% and 90% points. Its count includes its share of the bonds, so a formally empty shell has one too.", "Energies are from the Fermi level, and states are counted down to −12 eV, or −17 for La 5d, Pb 6s and Pb 6p. A shell may have gaps between its marks, so its centre is a mean and needn't be a level. Weight in a distant band can pull a mark far out, and the centre too.", "Densities of states are of both spins, and are converged to about 5%, except beside narrow peaks and in dips. Those at the Fermi level are averaged over about 0.1 eV, so beside a steep edge they take in its tail.", "The rest of the states lies in shells that aren't named, such as most elements' outer s, or in no orbital, as between the atoms. Most metals' empty p shells aren't projected on, so their neighbours' counts and shares take in part of that weight.", "The d shell of La is wide enough to take in part of the neighbours' states, so its weight in the filled states and at the Fermi level can be too high.", "The f shell of La is empty in the free atom, so its count is mixed in from other states, and its weight in the filled states and at the Fermi level depends much on the projection.", "These states are calculated without spin–orbit coupling, which would split Pb 6p."], "values": {"filled_shells": {"La 5d": {"electrons_per_atom": 2.0, "centre_eV": -1.57, "lower_mark_eV": -5.1, "upper_mark_eV": -0.3}, "La 4f": {"electrons_per_atom": 0.2, "centre_eV": -1.14, "lower_mark_eV": -2.6, "upper_mark_eV": -0.2}, "Ru 4d": {"electrons_per_atom": 7.4, "centre_eV": -1.81, "lower_mark_eV": -2.6, "upper_mark_eV": -0.9}, "Pb 6s": {"electrons_per_atom": 1.5, "centre_eV": -8.21, "lower_mark_eV": -8.6, "upper_mark_eV": -7.2}, "Pb 6p": {"electrons_per_atom": 2.9, "centre_eV": -1.39, "lower_mark_eV": -2.6, "upper_mark_eV": -0.3}}, "states_at_the_fermi_level_per_eV_per_atom": 0.79, "mean_states_per_eV_per_atom_in_ranges_from_the_fermi_level": {"−1.5 to 0 eV": 0.96, "−0.3 to 0 eV": 0.82, "0 to 0.3 eV": 0.41, "0 to 1.5 eV": 0.9}, "shares_at_the_fermi_level_percent": {"La 5d": 47, "Pb 6p": 30, "Ru 4d": 9, "La 4f": 7, "the rest": 6}, "states_at_the_fermi_level_per_eV_per_atom_of_its_element": {"La 5d": 0.68, "La 4f": 0.1, "Ru 4d": 0.66, "Pb 6s": 0.009, "Pb 6p": 0.71}}, "structure": {"cell": {"a": 9.715, "c": 7.17}, "sites": [["La", "4d", "1/3", "2/3", 0], ["La", "6g", 0.2296, 0, 0.25], ["Ru", "2b", 0, 0, 0], ["Pb", "6g", 0.5894, 0, 0.25]], "relaxed_in": "r²SCAN", "starting_structure": "a calculated one from the Materials Project"}, "ground_state": {"method": "r²SCAN", "program": "our DFT code", "energy_above_hull_meV_per_atom": 52, "magnetic_order": "none"}, "notes_on_the_results": {"notes": ["Within 1.5 eV of the Fermi level the density of states, per eV and atom and averaged over about 0.1 eV, is highest (1.36) at the lower end of that range. Within 1.5 eV of the Fermi level it is lowest (0.30) at +0.20 eV."]}, "run_times": {"this_property": ["Our DFT code, r²SCAN single point with density of states (18 atoms, 5×5×5 k-mesh, 576-point k-mesh for the density of states): 60 s on 16 vCPUs (AMD EPYC)."]}}